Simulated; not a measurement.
{"formula": "V2O5", "space_group": "P1", "property": "relaxed structure and formation energy", "method": {"name": "r²SCAN+rVV10", "program": "dft", "known_error": "On layered crystals in our tests, it missed measured formation enthalpies by 0.08 eV per atom and volumes by 1.9% on average. Its competing phases and elements may have used any of our builds. Put on one zero, their energies agreed within 0.13 meV per atom in nine of ten, but about one magnetic run in fifty ended in another state."}, "notes": ["The hull is built from a list of measured and predicted phases of these elements, in the same method. Most of those were relaxed by a learned potential and then loosely by DFT, which in a few left the potential's cell as it was.", "In our tests the cohesive energies of 22 transition metals missed by 0.4 eV per atom on average, and a compound carries its elements' errors in proportion.", "A label such as V1 counts that element's sites, in the structure's order.", "The formation energy is relative to bcc V and O₂ molecules.", "In our tests on thirteen oxides of pentavalent V, the gap in r²SCAN was from 13% narrower than the measured one to 30% wider, and more often wider."], "structure": {"cell": {"a": 4.767, "b": 4.918, "c": 5.181, "alpha": 97.99, "beta": 113.46, "gamma": 116.41}, "sites": [["V", "1a", 0, 0, 0], ["V", "1a", 0.3587, 0.642, 0.4557], ["O", "1a", 0.0631, 0.3074, 0.4459], ["O", "1a", 0.1478, 0.8188, 0.2514], ["O", "1a", 0.3292, 0.3987, 0.1058], ["O", "1a", 0.5678, 0.9308, 0.852], ["O", "1a", 0.856, 0.7532, 0.651]], "relaxed_in": "r²SCAN+rVV10", "before_relaxation": {"source": "a calculated one from the Open Quantum Materials Database", "space_group": "P1", "cell": {"a": 4.594, "b": 4.986, "c": 5.067, "alpha": 102.81, "beta": 112.38, "gamma": 110.87}, "sites": [["V", "1a", 0, 0, 0], ["V", "1a", 0.3603, 0.6294, 0.4456], ["O", "1a", 0.0818, 0.304, 0.4392], ["O", "1a", 0.1365, 0.8005, 0.2323], ["O", "1a", 0.313, 0.3643, 0.0681], ["O", "1a", 0.5546, 0.9375, 0.849], ["O", "1a", 0.8451, 0.7257, 0.626]]}}, "values": {"formation_energy_eV_per_atom": -2.402, "energy_above_hull_meV_per_atom": 105, "cohesive_energy_eV_per_atom": 5.85, "band_gap_eV": 2.66, "gap_is_direct": false, "least_direct_gap_eV": 2.81, "density_g_per_cm3": 3.28, "volume_Å3_per_atom": 13.16, "magnetic_order": "none", "dimensions_of_bonding": 2, "is_polar": true, "nearest_neighbours_Å": {"V–O": 1.6}, "neighbours": {"V1": "5 O (4 at 1.70 to 1.77 and 1 at 2.40 Å)", "V2": "5 O at 1.60 to 1.94 Å", "O1": "2 V at 1.60 and 2.40 Å (90° apart)", "O2": "2 V at 1.75 and 1.77 Å (165° apart)", "O3 and O5": "2 V (1 at 1.70 and 1 at 1.93 to 1.94 Å) (97 to 105° apart)", "O4": "2 V at 1.73 and 1.88 Å (97° apart)"}, "shortest_distances_of_other_pairs_Å": {"V–V": 2.71}, "lowest_mixture_of_other_formulas": [{"formula": "V3O7", "space_group": "I4/mmm", "share_of_atoms": 0.952, "formation_energy_eV_per_atom": -2.563, "structure_is_from": "the Materials Project"}, {"formula": "O2", "space_group": "C2/m", "share_of_atoms": 0.048, "formation_energy_eV_per_atom": -0.068, "structure_is_from": "the Materials Project"}], "energy_above_that_mixture_meV_per_atom": 42}, "measured": ["Measured on V2O5 (orthorhombic, Pmmn): cohesive energy 3802 kJ/mol (atomization energy at 0 K).", "Measured on V2O5 (Pmmn): cohesive energy 5.6292 eV per atom (0 K).", "Measured on V2O5 (orthorhombic, Pmmn): density 3.35 g/cm³.", "Measured on V2O5 (Pmmn): density 3.32 g/cm³ (293 K).", "Measured on V2O5 (orthorhombic, Pmmn): density 3.35 g/cm³ (theoretical density).", "Measured on V2O5 (Pmmn): formation enthalpy -1600 kJ/mol (298 K).", "Measured on V2O5 (Pmmn): formation enthalpy -373 kcal/mol, or -2.31 eV/atom (298 K).", "Measured on V2O5 (Pmmn): formation enthalpy -373 kcal/mol (298 K).", "Measured on V2O5 (orthorhombic Pmmn): optical gap 2.08 eV (powder, 300 K, UV-vis diffuse reflectance).", "Measured on V2O5 (orthorhombic layered (Pmmn)): optical gap 2.24 eV (optical transmission).", "Measured on V2O5 (orthorhombic layered (Pmmn)): optical gap 2.38 eV (optical reflectance).", "Measured on V2O5 (Pmmn): smallest direct gap 2.3 eV (powder, diffuse reflectance).", "Measured on V2O5 (Pmmn): volume 12.65 Å³/atom (diffraction).", "Measured on V2O5 (Pmmn): volume 12.91 Å³/atom (diffraction).", "Measured on V2O5 (Pmmn): volume 12.80 Å³/atom (292 K, diffraction)."], "notes_on_the_results": {"notes": ["DFT reaches this structure both by itself and after a learned potential has taken the relaxation's first steps. No distortion of lower symmetry was looked for, except any that an order of spins or orbitals brings, so the crystal may be unstable against one.", "Through its 5 O, each V shares edges with 2 V, and a corner with 1 V (V–O–V 165°).", "The strongest bonds, judged by their lengths, form layers, and the shortest contact between those is O–O at 2.77 Å.", "The crystal lies 105 meV per atom above another structure of this formula, one from our own calculations in space group P4/n. That structure has a formation energy of −2.507 eV per atom and 12.1 Å³ per atom, and is listed with 14 atoms in its primitive cell. On its own mesh of k-points, that structure's gap is 1.6 eV in r²SCAN+rVV10.", "Another structure of this formula, a measured one (COD 2020756) in space group Pmmn, lies 92 meV per atom below the crystal.", "No moments survive from a start with parallel spins.", "The band gap is indirect, from the zone-boundary point k = (0.5, 0, −0.5) to the zone-boundary point k = (0, 0, 0.5). The least direct gap lies at the zone-boundary point k = (−0.5, 0.5, 0.5). Here k is in the reciprocal axes of the conventional cell."]}, "run_times": {"relaxation_and_ground_state": ["The learned potential PET-OMat, first guess at the structure, which DFT may not use (7 atoms): 11 s on 4 vCPUs (AMD EPYC).", "r²SCAN+rVV10 single point, 2 runs (7 atoms, spin-polarised): 11 s (120 k-points) and 13 s (100 k-points) on 4 vCPUs (AMD EPYC).", "r²SCAN+rVV10 relaxation, 3 runs (7 atoms): from 7 s (120 k-points, 2 steps) to 15 s (100 k-points, 11 steps) on 16 vCPUs (AMD EPYC), summing to 34 s.", "r²SCAN+rVV10 relaxation, 2 runs (7 atoms): 11 s (4×4×4 k-mesh, 3 steps) and 16 s (72 k-points, 8 steps) on 4 vCPUs (AMD EPYC).", "r²SCAN+rVV10 single point with band energies (7 atoms, 120 k-points, bands at 323 k-points): 7 s on 16 vCPUs (AMD EPYC).", "r²SCAN+rVV10 single point with band energies, 2 runs (7 atoms, 120 k-points): 8 s (bands at 15 k-points) and 12 s (bands at 51 k-points) on 4 vCPUs (AMD EPYC).", "Together these used 16 vCPU-minutes."]}}